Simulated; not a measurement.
{"formula": "RbTlBeBr4", "space_group": "P2_1/m", "property": "band gap", "method": {"name": "HSE06, without phonons or spin–orbit coupling, but for the values that name the coupling", "program": "dft", "known_error": "In our tests on ten halides of Tl or Pb, HSE06 without spin–orbit coupling missed the measured gap by 0.3 eV on average, either way."}, "notes": ["HSE06's band edges were sought on its k-mesh, at points where the ground state's bands lie at or near their edges, and where its own levels pointed to a narrower gap. So a place that symmetry doesn't fix is usually taken from those bands, and is only rough.", "The change that spin–orbit coupling makes to the gap is from HSE06 made self-consistent with it.", "In our tests on five halides of Tl or Pb, HSE06's gap with the coupling was 0.4 to 1.0 eV narrower than the measured one.", "Coordinates of k are in the reciprocal axes of the conventional cell."], "values": {"band_gap_eV": 5.1, "gap_type": "indirect", "valence_top_at": "near k = (0, 0.41, 0.5)", "conduction_bottom_at": "zone-boundary point k = (0, 0, 0.5)", "least_direct_gap_eV": 5.24, "least_direct_gap_at": "zone-boundary point k = (0, 0, 0.5)", "band_gap_with_spin_orbit_eV": 4.72, "least_direct_gap_with_spin_orbit_eV": 4.78}, "structure": {"cell": {"a": 6.867, "b": 7.113, "c": 9.366, "beta": 109.07}, "sites": [["Rb", "2e", 0.2026, 0.25, 0.0316], ["Tl", "2e", 0.3102, 0.25, 0.589], ["Be", "2e", 0.8202, 0.25, 0.2295], ["Br", "2e", 0.598, 0.25, 0.3511], ["Br", "2e", 0.6707, 0.25, 0.9802], ["Br", "4f", 0.0215, 0.0042, 0.293]], "relaxed_in": "r²SCAN+rVV10", "starting_structure": "a calculated one from the Alexandria database"}, "ground_state": {"method": "r²SCAN+rVV10", "program": "dft", "energy_above_hull_meV_per_atom": 7, "band_gap_eV": 4.58, "band_gap_with_spin_orbit_eV": 4.14, "magnetic_order": "none"}, "run_times": {"this_property": ["HSE06 single point with band energies, 2 runs (14 atoms): 10 s (18 k-points, bands at 10 k-points) and 42 s (12 k-points, bands at 4 k-points) on 16 vCPUs.", "HSE06+SOC single point with band energies (14 atoms, 12 k-points, bands at 4 k-points): 92 s on 16 vCPUs (AMD EPYC).", "Together these used 38 vCPU-minutes."]}}